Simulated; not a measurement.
{"formula": "Sc2InS", "space_group": "R3m", "property": "plasma frequency and Fermi velocity", "method": {"name": "r²SCAN", "program": "The DFT code and BoltzTraP2 26.3.1", "known_error": "In our tests on 28 metals, its plasma frequencies missed the measured ones by 13% in the median and were mostly too high, most of all in the magnets Fe and FeSn, at 1.7 and 2.6 times the measured."}, "notes": ["BoltzTraP2 interpolated the bands from 256 irreducible k-points. The sums over the Fermi surface are at 300 K, without spin–orbit coupling. The plasma frequency is Drude's, unscreened. All electrons are taken to have one mean free path λ, which isn't calculated. Correlations that make electrons heavier are left out."], "caution": "The crystal's structure or ground state is in some doubt; see the notes after the results.", "values": {"plasma_frequency_eV": 3.44, "rms_fermi_velocity_1e5_m_per_s": 4.56, "resistivity_times_mean_free_path_1e-16_ohm_m2": 20.3, "lowest_plasma_frequency_eV": 2.31, "highest_plasma_frequency_eV": 3.88, "resistivity_times_mean_free_path_along_best_axis_1e-16_ohm_m2": 16.6, "resistivity_times_mean_free_path_along_worst_axis_1e-16_ohm_m2": 36.5}, "structure": {"cell": {"a": 3.55, "c": 23.085}, "sites": [["Sc", "3a", 0, 0, 0], ["Sc", "3a", 0, 0, 0.2041], ["In", "3a", 0, 0, 0.4352], ["S", "3a", 0, 0, 0.6031]], "relaxed_in": "r²SCAN", "starting_structure": "a calculated one from the Alexandria database"}, "ground_state": {"method": "r²SCAN", "program": "dft", "energy_above_hull_meV_per_atom": 55, "magnetic_order": "none"}, "notes_on_the_results": {"notes": ["The plasma frequency is 3.88 eV in the ab plane and 2.31 along c, with a root mean square of 3.44. On their own k-mesh, these sums have 0.46 states per eV and atom at the Fermi level.", "The resistivity times λ is 16.6 × 10⁻¹⁶ Ω m² in the ab plane and 36.5 along c, with a harmonic mean of 20.3.", "The remaining notes are on the crystal's structure and ground state.", "Another structure of this formula, one from Alexandria in space group R-3m, lies 32 meV per atom below the crystal."]}, "run_times": {"this_property": ["r²SCAN single point with band energies, 3 runs (4 atoms, 578 k-points): from 12 s (bands at 104 k-points) to 21 s (bands at 320 k-points) on 4 vCPUs (AMD EPYC), summing to 50 s.", "BoltzTraP2, band interpolation and Boltzmann transport, 2 runs (4 atoms, 3 bands): 4 s (104 irreducible k-points) and 4 s (256 irreducible k-points) on 4 vCPUs (Intel Xeon).", "Together these used 3.9 vCPU-minutes."]}}